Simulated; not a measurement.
{"material": "amorphous Hf₀.₆Sc₀.₄O₁.₈ on Ge", "family": "amorphous insulators on silicon, germanium and other cubic channels", "design": {"channel": "Ge", "host": "Hf", "guest": "Sc", "share": 0.4, "nitrogen": 0}, "what": "one periodic stack of amorphous Hf₀.₆Sc₀.₄O₁.₈ and Ge(001), with two interfaces", "formula": "Hf27Sc18Ge88O97", "method": "A stack is periodic, with two abrupt interfaces on Ge(001), and has no native oxide, interlayer, hydrogen or fixed charge. The insulator has just enough extra anions to take the electrons of the faces' cut bonds. The insulator was melted and quenched between the faces by the learned potential PET-MAD, with every mass set to 25 u, under restraints that keep the channel whole, its back bonds free of anions, the anions apart and the film unpolarised. Then r²SCAN relaxed it for up to about eight steps at one k-point, with the channel's inner planes held, and lined up the two sides by the potentials at their atoms. The insulator's edges are medians over 6 cells of the glass alone, which PET-MAD quenched and r²SCAN relaxed. They are from PBE0 with 1/ε∞ of exact exchange, in one snapshot of PET-MAD's zero-point and 300 K vibrations. The channel's edges are HSE06's at r²SCAN's lattice, with the valence edge raised as spin–orbit coupling raises r²SCAN's. The code is our DFT code, but for the channel's lattice and spin–orbit shift and the glass's ε∞, which are VASP's.", "check_against_measurements": {"summary": "This method failed its check, against internal photoemission from one group on 12 channels and photoemission from seven groups on silicon. Between channels, a change in the insulator's conduction edge over the channel's valence edge was 0.68 eV off (root mean square), where 0.5 was allowed and predicting no change gives 0.70. A change of insulator was 0.69 eV off for electrons, against 0.64, and 0.87 for holes, against 0.92. Without silica, both were about twice as far off as predicting no change. Against internal photoemission, the conduction edges of insulators other than silica lay 0.5 eV too low on silicon, on average, and 0.5 eV too high on germanium. Barriers for holes were 0.7 eV too high on average, and Al₂O₃'s and HfO₂'s on silicon 0.9 to 2.3 eV too high. Nine of the alloy channels weren't compared, SiGe among them. The channel's gap, which the barrier for electrons subtracts, is unchecked, as are the density, the permittivity and the bonds.", "properties": {}}, "caveats": ["The potential feels no long-range field, and it sets where the ions near the interface end up, and so the interface's dipole. Melting eight pairs again in r²SCAN moved their mean barriers by up to 0.7 eV, and the standard errors leave that out.", "A stack has a gap if r²SCAN gives it over 0.3 eV at its one k-point. The others are averaged in, and the mean is unsound if they are the majority.", "By our own rule, a cell is partly crystallised if its cations' strongest Bragg peak is over half a perfect crystal's. Glassy ones have 0.15 to 0.4 of it, and some lie between.", "The hybrid's gaps of these glasses can miss those of real films by about 2 eV either way. Silica's is 9.9 eV against a measured 8.9 (Afanas'ev and Stesmans, 2000)."], "against_photoemission": "This very pair wasn't compared. In the check's HfO₂ on Ge, the insulator's conduction edge over the channel's valence edge is 0.52 eV above one group's measured value, and the barrier for holes is within 0.1 eV of what follows from that group's gap of the insulator. This design may miss by another amount.", "this_stack": {"electron_barrier_ev": 2.953, "hole_barrier_ev": 2.503, "r2scan_gap_at_one_k_point_ev": 0.593}, "mean_of_all_stacks": {"electron_barrier_ev": 2.733, "hole_barrier_ev": 2.723, "percent_with_a_gap": 90.0}, "partly_crystallised": false, "strongest_bragg_peak_of_the_cations": 0.365, "mean_atom_of_the_channel_faces": {"bonds_to_insulator_anions": 1.938, "bonds_to_insulator_cations": 0.0, "bonds_along_the_face": 0.0, "share_with_under_four_bonds": 0.062}, "largest_force_left_ev_angstrom": 0.154, "quench_ps": 14.1, "structure_from_learned_potential": {"lattice_angstrom": [[11.361, 0.0, 0.0], [0.0, 11.361, 0.0], [0.0, 0.0, 30.606]], "sites_fractional": [["Ge", 0.0239, 0.0246, 0.4719], ["Ge", 0.2455, 0.2385, 0.4588], ["Ge", 0.0316, 0.5254, 0.4661], ["Ge", 0.2333, 0.7415, 0.4664], ["Ge", 0.5378, 0.0315, 0.4795], ["Ge", 0.7404, 0.2482, 0.4587], ["Ge", 0.4601, 0.4612, 0.4603], ["Ge", 0.7585, 0.761, 0.4627], ["Ge", 0.1244, 0.3769, 0.4173], ["Ge", 0.3855, 0.1113, 0.422], ["Ge", 0.1209, 0.8779, 0.4209], ["Ge", 0.3674, 0.6244, 0.4192], ["Ge", 0.6147, 0.3711, 0.4142], ["Ge", 0.8793, 0.1229, 0.4201], ["Ge", 0.6267, 0.8887, 0.422], ["Ge", 0.8782, 0.6239, 0.4197], ["Ge", 0.9982, 0.2503, 0.3724], ["Ge", 0.2514, 0.9965, 0.3738], ["Ge", 0.999, 0.7514, 0.3727], ["Ge", 0.2498, 0.5006, 0.3707], ["Ge", 0.4941, 0.2425, 0.3707], ["Ge", 0.7526, 0.0018, 0.3725], ["Ge", 0.501, 0.7538, 0.3752], ["Ge", 0.7494, 0.5001, 0.3729], ["Ge", 0.125, 0.125, 0.3248], ["Ge", 0.375, 0.375, 0.3248], ["Ge", 0.125, 0.625, 0.3248], ["Ge", 0.375, 0.875, 0.3248], ["Ge", 0.625, 0.125, 0.3248], ["Ge", 0.875, 0.375, 0.3248], ["Ge", 0.625, 0.625, 0.3248], ["Ge", 0.875, 0.875, 0.3248], ["Ge", 0.0, 0.0, 0.2784], ["Ge", 0.25, 0.25, 0.2784], ["Ge", 0.0, 0.5, 0.2784], ["Ge", 0.25, 0.75, 0.2784], ["Ge", 0.5, 0.0, 0.2784], ["Ge", 0.75, 0.25, 0.2784], ["Ge", 0.5, 0.5, 0.2784], ["Ge", 0.75, 0.75, 0.2784], ["Ge", 0.125, 0.375, 0.232], ["Ge", 0.375, 0.125, 0.232], ["Ge", 0.125, 0.875, 0.232], ["Ge", 0.375, 0.625, 0.232], ["Ge", 0.625, 0.375, 0.232], ["Ge", 0.875, 0.125, 0.232], ["Ge", 0.625, 0.875, 0.232], ["Ge", 0.875, 0.625, 0.232], ["Ge", 0.0, 0.25, 0.1856], ["Ge", 0.25, 0.0, 0.1856], ["Ge", 0.0, 0.75, 0.1856], ["Ge", 0.25, 0.5, 0.1856], ["Ge", 0.5, 0.25, 0.1856], ["Ge", 0.75, 0.0, 0.1856], ["Ge", 0.5, 0.75, 0.1856], ["Ge", 0.75, 0.5, 0.1856], ["Ge", 0.125, 0.125, 0.1392], ["Ge", 0.375, 0.375, 0.1392], ["Ge", 0.125, 0.625, 0.1392], ["Ge", 0.375, 0.875, 0.1392], ["Ge", 0.625, 0.125, 0.1392], ["Ge", 0.875, 0.375, 0.1392], ["Ge", 0.625, 0.625, 0.1392], ["Ge", 0.875, 0.875, 0.1392], ["Ge", 0.001, 0.9979, 0.0936], ["Ge", 0.2492, 0.2555, 0.0925], ["Ge", 0.0006, 0.5015, 0.0898], ["Ge", 0.2515, 0.7518, 0.0892], ["Ge", 0.5003, 0.0006, 0.0901], ["Ge", 0.7491, 0.2507, 0.0918], ["Ge", 0.4985, 0.5031, 0.0916], ["Ge", 0.7538, 0.7501, 0.0901], ["Ge", 0.1389, 0.3885, 0.0432], ["Ge", 0.3695, 0.1294, 0.0467], ["Ge", 0.1145, 0.8712, 0.0444], ["Ge", 0.39, 0.6374, 0.0412], ["Ge", 0.6175, 0.3703, 0.0464], ["Ge", 0.8876, 0.1331, 0.0488], ["Ge", 0.6438, 0.8923, 0.0429], ["Ge", 0.8799, 0.6243, 0.0407], ["Ge", 0.0252, 0.2429, 0.0021], ["Ge", 0.2208, 0.0257, 0.0031], ["Ge", 0.9831, 0.767, 0.9896], ["Ge", 0.2873, 0.4943, 0.9927], ["Ge", 0.4788, 0.2634, 0.9978], ["Ge", 0.7919, 0.0083, 0.9939], ["Ge", 0.5519, 0.7413, 0.9961], ["Ge", 0.7287, 0.5022, 0.9985], ["O", 0.0098, 0.4722, 0.5196], ["Hf", 0.8644, 0.8749, 0.5635], ["Sc", 0.8252, 0.6153, 0.6154], ["Hf", 0.5854, 0.6071, 0.8013], ["O", 0.9022, 0.4789, 0.7064], ["O", 0.4453, 0.3582, 0.771], ["O", 0.9488, 0.3032, 0.959], ["O", 0.8868, 0.8212, 0.7489], ["Hf", 0.6255, 0.3189, 0.7917], ["Hf", 0.3192, 0.9837, 0.6709], ["O", 0.1451, 0.132, 0.4894], ["O", 0.4938, 0.7628, 0.5728], ["O", 0.7393, 0.2853, 0.5774], ["O", 0.127, 0.6396, 0.4902], ["O", 0.2493, 0.5615, 0.9425], ["Hf", 0.4185, 0.1808, 0.7536], ["O", 0.152, 0.6429, 0.7528], ["O", 0.6293, 0.8919, 0.663], ["O", 0.1896, 0.0423, 0.8527], ["O", 0.9536, 0.9305, 0.6218], ["O", 0.6882, 0.6978, 0.7533], ["O", 0.7886, 0.0801, 0.9433], ["O", 0.5544, 0.3547, 0.6683], ["O", 0.5893, 0.6485, 0.8743], ["O", 0.6419, 0.9464, 0.7519], ["O", 0.3406, 0.376, 0.6241], ["Hf", 0.5218, 0.1532, 0.8901], ["O", 0.0975, 0.655, 0.8459], ["O", 0.0546, 0.1418, 0.7832], ["Hf", 0.5425, 0.8242, 0.8823], ["O", 0.7515, 0.5639, 0.8239], ["O", 0.698, 0.1754, 0.8765], ["Hf", 0.3839, 0.3578, 0.8377], ["O", 0.2017, 0.8518, 0.6819], ["Sc", 0.1473, 0.2344, 0.7276], ["O", 0.4609, 0.0787, 0.6977], ["Hf", 0.7447, 0.8506, 0.7949], ["O", 0.8551, 0.6491, 0.9103], ["O", 0.4318, 0.8312, 0.7094], ["O", 0.1516, 0.795, 0.906], ["O", 0.5114, 0.2126, 0.8242], ["O", 0.4823, 0.6027, 0.6696], ["O", 0.1229, 0.1341, 0.9804], ["O", 0.2255, 0.7075, 0.6053], ["O", 0.5465, 0.1908, 0.9547], ["O", 0.1362, 0.4069, 0.7488], ["Hf", 0.6555, 0.0583, 0.6933], ["Sc", 0.9223, 0.1063, 0.6534], ["O", 0.7537, 0.6862, 0.669], ["O", 0.801, 0.3289, 0.7739], ["O", 0.2879, 0.5114, 0.8431], ["Sc", 0.8551, 0.66, 0.7186], ["O", 0.8169, 0.3999, 0.8709], ["O", 0.0815, 0.9078, 0.7709], ["O", 0.5936, 0.1035, 0.6297], ["O", 0.5615, 0.788, 0.8121], ["Hf", 0.2457, 0.6504, 0.8864], ["O", 0.3526, 0.3449, 0.4832], ["Hf", 0.446, 0.458, 0.7133], ["O", 0.9891, 0.7245, 0.5815], ["O", 0.0088, 0.6765, 0.6733], ["O", 0.6283, 0.457, 0.7432], ["O", 0.8267, 0.009, 0.6993], ["Sc", 0.8208, 0.2738, 0.9176], ["Sc", 0.6351, 0.1451, 0.5662], ["O", 0.8259, 0.3411, 0.4901], ["Sc", 0.4368, 0.2216, 0.6463], ["Hf", 0.7573, 0.3744, 0.7013], ["Hf", 0.1364, 0.0937, 0.563], ["Hf", 0.9455, 0.0059, 0.7493], ["Hf", 0.2284, 0.9919, 0.7899], ["O", 0.7388, 0.9931, 0.5725], ["O", 0.944, 0.1744, 0.8735], ["O", 0.2359, 0.243, 0.5598], ["Hf", 0.8842, 0.4429, 0.8117], ["O", 0.264, 0.5166, 0.5592], ["O", 0.4405, 0.6026, 0.7591], ["O", 0.0322, 0.102, 0.7016], ["O", 0.5, 0.4971, 0.5132], ["O", 0.9981, 0.0022, 0.5291], ["O", 0.7337, 0.4295, 0.9464], ["Hf", 0.3324, 0.5574, 0.6252], ["O", 0.5052, 0.272, 0.5801], ["O", 0.3877, 0.3807, 0.9779], ["O", 0.7214, 0.52, 0.5658], ["O", 0.346, 0.2929, 0.7055], ["O", 0.9452, 0.4941, 0.5952], ["O", 0.9361, 0.9255, 0.9002], ["Hf", 0.6194, 0.4003, 0.607], ["Hf", 0.094, 0.2051, 0.8397], ["Hf", 0.9751, 0.7636, 0.8889], ["O", 0.0337, 0.1777, 0.6029], ["O", 0.7439, 0.4659, 0.6463], ["O", 0.2811, 0.5449, 0.6918], ["Hf", 0.5917, 0.6354, 0.5474], ["O", 0.8597, 0.8686, 0.9912], ["O", 0.3914, 0.2714, 0.892], ["Sc", 0.303, 0.7125, 0.7298], ["O", 0.7353, 0.7519, 0.5787], ["O", 0.7823, 0.2155, 0.6759], ["O", 0.301, 0.8326, 0.782], ["O", 0.6473, 0.6791, 0.4887], ["Sc", 0.2759, 0.9306, 0.8973], ["O", 0.8523, 0.8372, 0.4985], ["O", 0.2562, 0.0856, 0.7338], ["O", 0.5106, 0.0125, 0.5354], ["O", 0.5535, 0.4447, 0.8342], ["O", 0.4052, 0.0345, 0.7921], ["O", 0.0819, 0.3252, 0.6768], ["O", 0.8956, 0.7822, 0.8312], ["O", 0.2951, 0.8176, 0.5094], ["Sc", 0.1768, 0.2987, 0.6237], ["O", 0.6445, 0.1536, 0.4919], ["Sc", 0.0268, 0.7432, 0.7878], ["O", 0.2895, 0.972, 0.9572], ["Sc", 0.4755, 0.8919, 0.7688], ["O", 0.1476, 0.4971, 0.6284], ["Hf", 0.8238, 0.035, 0.8733], ["O", 0.6364, 0.6176, 0.9766], ["O", 0.4576, 0.9901, 0.8853], ["O", 0.6034, 0.1994, 0.742], ["Hf", 0.092, 0.5725, 0.5701], ["Sc", 0.592, 0.7351, 0.6922], ["O", 0.1844, 0.9418, 0.5914], ["O", 0.8402, 0.0112, 0.8037], ["O", 0.4935, 0.5202, 0.5906], ["O", 0.2714, 0.1388, 0.6415], ["Hf", 0.082, 0.8092, 0.6352], ["Hf", 0.0874, 0.5019, 0.6949], ["O", 0.2587, 0.2534, 0.8088], ["Sc", 0.1446, 0.5123, 0.8], ["Sc", 0.3264, 0.8353, 0.5728], ["Hf", 0.7277, 0.5484, 0.8928], ["O", 0.3663, 0.7741, 0.8774], ["O", 0.5365, 0.8123, 0.9464], ["O", 0.6954, 0.9084, 0.8609], ["O", 0.9552, 0.5778, 0.7799], ["Sc", 0.3694, 0.3754, 0.5528], ["O", 0.4105, 0.9324, 0.6197], ["Sc", 0.8526, 0.3999, 0.5503], ["Sc", 0.5864, 0.9072, 0.6015], ["O", 0.0447, 0.3797, 0.8316]]}, "structure_after_r2scan": {"lattice_angstrom": [[11.361, 0.0, 0.0], [0.0, 11.361, 0.0], [0.0, 0.0, 30.606]], "sites_fractional": [["Ge", 0.0222, 0.0242, 0.4692], ["Ge", 0.2429, 0.2367, 0.4568], ["Ge", 0.0281, 0.5221, 0.4653], ["Ge", 0.2289, 0.7378, 0.4652], ["Ge", 0.5366, 0.0294, 0.4774], ["Ge", 0.7375, 0.2458, 0.4574], ["Ge", 0.4576, 0.4577, 0.4605], ["Ge", 0.7516, 0.754, 0.4623], ["Ge", 0.1224, 0.3765, 0.4167], ["Ge", 0.3838, 0.1104, 0.4214], ["Ge", 0.1194, 0.8757, 0.4201], ["Ge", 0.3666, 0.6218, 0.4199], ["Ge", 0.612, 0.3696, 0.4143], ["Ge", 0.8772, 0.1231, 0.4192], ["Ge", 0.6275, 0.8856, 0.4215], ["Ge", 0.8747, 0.6211, 0.42], ["Ge", 0.9972, 0.2498, 0.3713], ["Ge", 0.2501, 0.9955, 0.3728], ["Ge", 0.9964, 0.7491, 0.3722], ["Ge", 0.2493, 0.4999, 0.3703], ["Ge", 0.4929, 0.2414, 0.37], ["Ge", 0.7517, 0.0005, 0.3715], ["Ge", 0.4996, 0.7522, 0.3747], ["Ge", 0.7477, 0.4982, 0.3722], ["Ge", 0.125, 0.125, 0.3248], ["Ge", 0.375, 0.375, 0.3248], ["Ge", 0.125, 0.625, 0.3248], ["Ge", 0.375, 0.875, 0.3248], ["Ge", 0.625, 0.125, 0.3248], ["Ge", 0.875, 0.375, 0.3248], ["Ge", 0.625, 0.625, 0.3248], ["Ge", 0.875, 0.875, 0.3248], ["Ge", 0.0, 0.0, 0.2784], ["Ge", 0.25, 0.25, 0.2784], ["Ge", 0.0, 0.5, 0.2784], ["Ge", 0.25, 0.75, 0.2784], ["Ge", 0.5, 0.0, 0.2784], ["Ge", 0.75, 0.25, 0.2784], ["Ge", 0.5, 0.5, 0.2784], ["Ge", 0.75, 0.75, 0.2784], ["Ge", 0.125, 0.375, 0.232], ["Ge", 0.375, 0.125, 0.232], ["Ge", 0.125, 0.875, 0.232], ["Ge", 0.375, 0.625, 0.232], ["Ge", 0.625, 0.375, 0.232], ["Ge", 0.875, 0.125, 0.232], ["Ge", 0.625, 0.875, 0.232], ["Ge", 0.875, 0.625, 0.232], ["Ge", 0.0, 0.25, 0.1856], ["Ge", 0.25, 0.0, 0.1856], ["Ge", 0.0, 0.75, 0.1856], ["Ge", 0.25, 0.5, 0.1856], ["Ge", 0.5, 0.25, 0.1856], ["Ge", 0.75, 0.0, 0.1856], ["Ge", 0.5, 0.75, 0.1856], ["Ge", 0.75, 0.5, 0.1856], ["Ge", 0.125, 0.125, 0.1392], ["Ge", 0.375, 0.375, 0.1392], ["Ge", 0.125, 0.625, 0.1392], ["Ge", 0.375, 0.875, 0.1392], ["Ge", 0.625, 0.125, 0.1392], ["Ge", 0.875, 0.375, 0.1392], ["Ge", 0.625, 0.625, 0.1392], ["Ge", 0.875, 0.875, 0.1392], ["Ge", 0.9982, 0.0001, 0.0948], ["Ge", 0.249, 0.2548, 0.0927], ["Ge", 0.0039, 0.4976, 0.091], ["Ge", 0.255, 0.7473, 0.091], ["Ge", 0.5017, 0.9996, 0.0903], ["Ge", 0.7501, 0.2484, 0.0925], ["Ge", 0.498, 0.5027, 0.0916], ["Ge", 0.7509, 0.7527, 0.0904], ["Ge", 0.1353, 0.3826, 0.0424], ["Ge", 0.3712, 0.1293, 0.0468], ["Ge", 0.1302, 0.882, 0.0485], ["Ge", 0.3854, 0.6328, 0.0406], ["Ge", 0.6143, 0.3642, 0.0473], ["Ge", 0.8825, 0.1275, 0.0478], ["Ge", 0.6396, 0.8889, 0.041], ["Ge", 0.8671, 0.6066, 0.0431], ["Ge", 0.0184, 0.2386, 0.0026], ["Ge", 0.2224, 0.0326, 0.002], ["Ge", 0.9722, 0.7745, 0.0144], ["Ge", 0.2821, 0.4889, 0.9936], ["Ge", 0.4767, 0.2623, 0.9973], ["Ge", 0.7912, 0.9979, 0.9931], ["Ge", 0.5424, 0.7392, 0.9966], ["Ge", 0.7147, 0.4963, 0.9978], ["O", 0.0049, 0.4677, 0.5184], ["Hf", 0.8552, 0.8674, 0.563], ["Sc", 0.8201, 0.6082, 0.6155], ["Hf", 0.5742, 0.5984, 0.8008], ["O", 0.8909, 0.4708, 0.7076], ["O", 0.4329, 0.3503, 0.7715], ["O", 0.936, 0.2962, 0.9605], ["O", 0.8769, 0.8137, 0.7479], ["Hf", 0.6138, 0.3124, 0.7919], ["Hf", 0.3117, 0.9757, 0.6712], ["O", 0.1425, 0.1305, 0.4873], ["O", 0.4862, 0.7585, 0.572], ["O", 0.7341, 0.2791, 0.5768], ["O", 0.1225, 0.6363, 0.4889], ["O", 0.2388, 0.5533, 0.9438], ["Hf", 0.409, 0.1738, 0.7531], ["O", 0.1415, 0.6372, 0.7519], ["O", 0.6191, 0.8855, 0.6621], ["O", 0.1782, 0.0315, 0.8528], ["O", 0.9451, 0.9235, 0.6211], ["O", 0.6781, 0.6896, 0.753], ["O", 0.7802, 0.0685, 0.943], ["O", 0.5481, 0.3492, 0.6681], ["O", 0.5834, 0.6428, 0.8751], ["O", 0.6308, 0.9372, 0.751], ["O", 0.3335, 0.3684, 0.6232], ["Hf", 0.5096, 0.1455, 0.8896], ["O", 0.0893, 0.6573, 0.8452], ["O", 0.0432, 0.1348, 0.7827], ["Hf", 0.5307, 0.8168, 0.8818], ["O", 0.7411, 0.5538, 0.8233], ["O", 0.6873, 0.1692, 0.8771], ["Hf", 0.3714, 0.3507, 0.838], ["O", 0.1914, 0.8445, 0.6807], ["Sc", 0.1362, 0.2261, 0.7266], ["O", 0.4526, 0.0716, 0.6973], ["Hf", 0.733, 0.8419, 0.7941], ["O", 0.8515, 0.6462, 0.912], ["O", 0.4205, 0.8255, 0.7088], ["O", 0.1369, 0.7834, 0.9111], ["O", 0.5003, 0.206, 0.8248], ["O", 0.4705, 0.5968, 0.6706], ["O", 0.1176, 0.1321, 0.98], ["O", 0.2175, 0.6996, 0.6044], ["O", 0.5412, 0.1878, 0.954], ["O", 0.1259, 0.3992, 0.7479], ["Hf", 0.6458, 0.0501, 0.6928], ["Sc", 0.9126, 0.098, 0.6524], ["O", 0.7422, 0.6772, 0.6687], ["O", 0.7885, 0.3204, 0.7736], ["O", 0.2722, 0.5021, 0.8447], ["Sc", 0.8443, 0.6517, 0.7179], ["O", 0.8124, 0.3955, 0.8714], ["O", 0.071, 0.9023, 0.7712], ["O", 0.585, 0.0962, 0.6287], ["O", 0.55, 0.7794, 0.8119], ["Hf", 0.2321, 0.6422, 0.8876], ["O", 0.3496, 0.341, 0.4822], ["Hf", 0.4361, 0.4496, 0.7134], ["O", 0.982, 0.7176, 0.5803], ["O", 0.9965, 0.6664, 0.6713], ["O", 0.6158, 0.4507, 0.7439], ["O", 0.8168, 0.0013, 0.6986], ["Sc", 0.8129, 0.2663, 0.9163], ["Sc", 0.6296, 0.1399, 0.5652], ["O", 0.8222, 0.3381, 0.4892], ["Sc", 0.4296, 0.215, 0.6454], ["Hf", 0.7443, 0.3659, 0.701], ["Hf", 0.1284, 0.0865, 0.5612], ["Hf", 0.9352, 0.9984, 0.7488], ["Hf", 0.219, 0.9853, 0.7895], ["O", 0.7315, 0.9872, 0.5721], ["O", 0.9313, 0.1699, 0.8729], ["O", 0.2299, 0.2351, 0.5587], ["Hf", 0.8743, 0.4332, 0.8108], ["O", 0.2584, 0.5087, 0.5586], ["O", 0.4279, 0.5952, 0.7596], ["O", 0.0217, 0.0943, 0.701], ["O", 0.4963, 0.4903, 0.5138], ["O", 0.9924, 1.0, 0.526], ["O", 0.7229, 0.4278, 0.9459], ["Hf", 0.3247, 0.5495, 0.6247], ["O", 0.4997, 0.2665, 0.5798], ["O", 0.3871, 0.3806, 0.9783], ["O", 0.7161, 0.5135, 0.5655], ["O", 0.3389, 0.2861, 0.7047], ["O", 0.9394, 0.4869, 0.5944], ["O", 0.9298, 0.923, 0.8959], ["Hf", 0.6141, 0.3945, 0.6063], ["Hf", 0.0832, 0.1971, 0.8392], ["Hf", 0.9646, 0.7597, 0.8864], ["O", 0.0275, 0.1687, 0.6019], ["O", 0.7391, 0.4571, 0.6457], ["O", 0.2701, 0.536, 0.6912], ["Hf", 0.5861, 0.6305, 0.5477], ["O", 0.879, 0.8649, 0.9844], ["O", 0.3799, 0.2631, 0.8923], ["Sc", 0.2942, 0.7029, 0.7288], ["O", 0.7296, 0.7443, 0.5783], ["O", 0.7727, 0.2084, 0.6758], ["O", 0.2906, 0.8262, 0.7813], ["O", 0.6381, 0.675, 0.4884], ["Sc", 0.2623, 0.9214, 0.8978], ["O", 0.8438, 0.8305, 0.4985], ["O", 0.2464, 0.0784, 0.7333], ["O", 0.507, 0.0088, 0.533], ["O", 0.5399, 0.4385, 0.8343], ["O", 0.3957, 0.028, 0.7917], ["O", 0.074, 0.3176, 0.6755], ["O", 0.8815, 0.7718, 0.8296], ["O", 0.288, 0.8155, 0.5083], ["Sc", 0.1693, 0.2898, 0.6225], ["O", 0.6416, 0.1508, 0.4903], ["Sc", 0.0173, 0.7372, 0.7862], ["O", 0.2849, 0.9679, 0.9571], ["Sc", 0.4637, 0.884, 0.7686], ["O", 0.1402, 0.4884, 0.6272], ["Hf", 0.8117, 0.0287, 0.8713], ["O", 0.6319, 0.6183, 0.9785], ["O", 0.4441, 0.982, 0.8851], ["O", 0.5932, 0.1934, 0.742], ["Hf", 0.0863, 0.566, 0.5693], ["Sc", 0.5826, 0.7295, 0.6918], ["O", 0.1738, 0.9338, 0.5895], ["O", 0.8286, 0.0035, 0.8029], ["O", 0.4889, 0.5168, 0.5915], ["O", 0.2649, 0.1321, 0.6416], ["Hf", 0.0733, 0.8023, 0.6338], ["Hf", 0.0769, 0.4926, 0.6933], ["O", 0.2471, 0.2443, 0.8093], ["Sc", 0.1323, 0.5054, 0.7989], ["Sc", 0.3172, 0.8284, 0.572], ["Hf", 0.7243, 0.5458, 0.892], ["O", 0.3527, 0.7644, 0.8785], ["O", 0.527, 0.8075, 0.9463], ["O", 0.6834, 0.9011, 0.8606], ["O", 0.9488, 0.5683, 0.7811], ["Sc", 0.3625, 0.3671, 0.5522], ["O", 0.3998, 0.9266, 0.619], ["Sc", 0.8475, 0.3936, 0.5497], ["Sc", 0.5759, 0.9042, 0.6007], ["O", 0.0348, 0.3715, 0.8309]]}, "definitions": "The barrier for holes is the channel's valence edge less the insulator's, and that for electrons is the insulator's conduction edge less the channel's. By our own rule, the glass's valence edge passes over one filled level for every 20 anions, which in oxides usually puts it 0.2 to 0.7 eV under the highest, and with nitrogen can put it further. Its conduction edge passes over up to as many empty levels that are spread over fewer than ten atoms.", "run_times": ["r²SCAN and HSE06 on the channel's crystal in our DFT code (8 atoms): 44 s on 16 vCPUs (Intel Xeon).", "melt, quench and vibrations of the glass with PET-MAD, 6 runs (98 atoms): 1,134 to 1,281 s each on 4 vCPUs (Intel Xeon).", "r²SCAN relaxation of the glass in our DFT code, 6 runs (98 atoms): 154 to 332 s each on 16 vCPUs (AMD EPYC, Intel Xeon).", "levels of the glass in our DFT code, once with HSE06 and twice with dielectric-dependent PBE0, 6 runs (98 atoms): 350 to 711 s each on 16 vCPUs (AMD EPYC, Intel Xeon).", "melt and quench of the insulator on the channel with PET-MAD, 10 runs (230 atoms): 973 to 1,618 s each on 16 vCPUs (AMD EPYC).", "r²SCAN relaxation of the stack in our DFT code, 10 runs (230 atoms): 414 to 896 s each on 16 vCPUs (AMD EPYC, Intel Xeon)."]}